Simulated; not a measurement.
{"formula": "SrCN2", "space_group": "R-3m", "property": "point defect", "of": {"defect": "O on N's site"}, "method": {"name": "r²SCAN supercell at one k-point, searched from several starting structures in PBEsol, corrected for its size, and set against HSE06's band edges", "program": "VASP 6.6.1, with our DFT code for the band edges and the permittivity, and pydefect 0.10.1 for the correction", "known_error": "Twenty donors' levels were 0.15 eV from measured ones on average, but the seven deeper than 0.1 eV were 0.4 off and the worst 1.4; formation energies were 0.5 eV off for Schottky and Frenkel pairs, nearly all in halides, and a like calculation of neutral oxygen vacancies was 0.8 eV off."}, "notes": ["Charges from +1 to −1 were calculated, in a supercell of 48 atoms whose images lie 9.7 Å apart. There, at one mean-value k-point, away from Γ, VASP relaxed eight defect structures with PBEsol, and then, with r²SCAN, the best at each charge that the defect held. A relaxation stops, often at its first step in the second functional, once it is predicted to gain under 4 meV more in the first or 8 meV in the second, and that gain is counted. One that runs out of steps may have up to 50 meV left. The size correction (after Kumagai and Oba) uses a static permittivity of 6.2 to 9.5 by axis.", "The remaining notes are on the crystal's structure and ground state.", "The gap in r²SCAN is typically 20 to 30% too narrow, by our tests."], "caution": "Some of these results are doubtful; see the notes after them.", "values": {"host_band_gap_eV": 4.38, "stable_charges": [1, 0, -1], "transition_levels": [{"charges": "+1/0", "above_valence_band_eV": 2.99, "below_conduction_band_eV": 1.39}, {"charges": "0/-1", "above_valence_band_eV": 3.15, "below_conduction_band_eV": 1.23}], "formation_energy_with_fermi_level_at_valence_band_top_eV": {"+1": -0.58, "0": 2.41, "-1": 5.57}, "formation_energy_with_fermi_level_in_mid_gap_eV": 1.61, "growth_for_these_energies": {"favours_the_defect": "most", "chemical_potentials_from_elements_at_0_K_eV": {"O": -4.08, "N": -1.03}, "in_equilibrium_with": ["elemental C", "N₂ gas at 1000 K and 1 bar", "solid SrO from the Materials Project"]}, "unpaired_electrons": {"+1": 0, "0": 1, "-1": 0}, "capture_of_a_carrier": {"charge_before": 0, "captures": "hole", "zero_phonon_line_eV": 2.99, "relaxation_energy_eV": 2.4, "mean_phonon_energy_meV": 81, "huang_rhys_factor": 29.8, "classical_barrier_to_nonradiative_capture_eV": 0.04, "emission_peak_if_radiative_eV": null, "emission_width_at_300_K_eV": null}}, "structure": {"cell": {"a": 3.973, "c": 15.095}, "sites": [["Sr", "3a", 0, 0, 0], ["C", "3b", 0, 0, 0.5], ["N", "6c", 0, 0, 0.4185]], "relaxed_in": "r²SCAN", "starting_structure": "a measured one from the Crystallography Open Database"}, "ground_state": {"method": "r²SCAN", "program": "our DFT code", "energy_above_hull_meV_per_atom": 0, "magnetic_order": "none"}, "notes_on_the_results": {"notes": ["Aligned by the mean electrostatic potential, HSE06's valence-band top lies 0.50 eV below r²SCAN's, and its conduction-band bottom 0.33 eV above r²SCAN's, whose gap is 3.55 eV with the supercell's settings. Unless it is said below, a deep level stays put while those edges move, so its depth changes by that edge's shift.", "At a charge of +1, it has 1 C at 1.22 Å, where N had 1 C at 1.23 Å. At a charge of 0, with one unpaired electron and 92% of the atoms' spin on one C, one N and one O, it has 1 C at 1.32 Å, where N had 1 C at 1.23 Å. At a charge of −1, it has 1 C at 1.42 Å, where N had 1 C at 1.23 Å.", "At a charge of 0 the defect can capture a hole from the valence-band top, which frees 2.99 eV. The atoms then move, by 4.7 amu^½ Å in mass-weighted distance, and give 2.40 eV to phonons, so the emission peaks at 0.59 eV. Of that relaxation, 0.40 eV is the correction for the cell's size, mostly for the ions' polarisation beyond it. The motion and its forces are only those within the cell. By the forces that set off that motion, the phonons' mean energy is 81 meV, and so the Huang–Rhys factor is 30. That makes the band 1.04 eV wide at half its height in the cold, and 1.08 eV at 300 K. The two states' parabolas cross 0.04 eV up, which is the classical barrier to capture without light. Any error in HSE06's gap passes into these energies. Stiff modes rule the phonons' mean energy, so the Huang–Rhys factor is a lower bound. By these energies so much of what the capture frees goes to phonons that it would hardly give light, so its peak and width are only for information. The hole is taken from its band's edge, though by this method it first traps itself in this crystal, by 0.33 eV, which would lower the zero-phonon line by as much. In our tests in GaN, this method's emission peaks were 0.15 to 0.9 eV too low.", "N₂ and O₂ are taken as no richer than at 1000 K and 1 bar, and all else is at 0 K. With the Fermi level less than 0.58 eV above the valence-band top its energy is below zero, so it would form until it had pushed the Fermi level back.", "The charge 0 is stable by only 0.08 eV, which is within this method's error, so it may not be stable at all. Only the nearest neighbours are listed, so longer bonds may be left out. HSE06 often makes so wide a gap too narrow, by a few tenths of an eV or, in the widest, by over 2 eV, so levels may lie further from one edge or both than is given, and one just inside the true gap may be missed. The edges' error also passes into the formation energies of charged states, and of those with a shallow or localised carrier.", "Another form of this crystal is 1 meV per atom lower, so this one may be unstable to a distortion that this supercell can't hold."]}, "run_times": {"this_property": ["Our DFT code, r²SCAN single point (4 atoms, 196 k-points): 4 s on 4 vCPUs (AMD EPYC).", "Our DFT code, HSE06 single point with band energies (4 atoms, 108 k-points, bands at 2 k-points): 7 s on 16 vCPUs (AMD EPYC).", "Our DFT code, r²SCAN single point with band energies (4 atoms, 320 k-points, bands at 4 k-points): 6 s on 4 vCPUs (AMD EPYC).", "Our DFT code, r²SCAN DFPT Γ-point phonons, permittivity and Born charges with their ground state (4 atoms, 196 k-points, further k-points of its own for the field's response): 16 s on 4 vCPUs (AMD EPYC).", "pydefect, finite-size charge corrections, 9 runs: 2 to 4 s each on 4 vCPUs (AMD EPYC), summing to 29 s.", "Its runs, timed or not, include those on the perfect crystal, and any on an element, but not those behind its hull of competing phases."]}}